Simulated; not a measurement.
{"property": "capture of carriers at a defect's level", "host": "bixbyite Sc₂O₃", "formula": "Sc2O3", "space_group": "Ia-3", "defect": "N on a site of O", "symbol": "N_O", "level": "(+3/+2)", "series": ["Capture at the levels of N_O in bixbyite Sc₂O₃", "Capture at the (+3/+2) level of N_O in bixbyite Sc₂O₃, alone and with a neighbouring defect", "Capture at the (+3/+2) level of defects on a site of O in bixbyite Sc₂O₃", "Capture at the (+3/+2) level of N on an anion's site, in several hosts"], "method": "Every value is calculated by DFT, and not measured, in our plane-wave PAW DFT code. Each is under its method's name: the screened hybrid HSE06; DD-r²SCAN, which is r²SCAN with a share of 1/ε∞ = 0.235 of unscreened exact exchange; the middle-range hybrid HISS; or plain r²SCAN, whose gap is too narrow. The cell has 160 sites, on r²SCAN's lattice, with one mean-value k-point and smooth cutoffs centred on 510 eV (HSE06 and HISS) and 540 eV (DD-r²SCAN and r²SCAN). Each charge's start came from a search of many sites, shapes and spins in r²SCAN and HSE06, on an earlier build. HSE06 relaxed those starts. To find two states that a downhill path joins, one charge's structure is then given the other charge and relaxed. Each method relaxed both states at those spins, and followed each along the line through the minima, with closed shells kept unpolarised. Lower electronic states were searched for at both minima's structures, and not at the other points. The points take a looser SCF tolerance than the default, which moved a test's energy by under 0.2 meV. Where the carrier leaves its orbital on the defect, the difference of the two curves is extended as a straight line. Levels have Kumagai and Oba's correction (Phys. Rev. B 89, 195205), and count from that method's own band edges. The ions beyond the cell are added, as a second vibration that a point charge displaces, to the relaxation energies, Huang–Rhys factors, light, barriers and cross-sections. Cross-sections follow Alkauskas, Yan and Van de Walle (Phys. Rev. B 90, 075202), on each method's anharmonic curves. All take HSE06's electron–phonon coupling with the bands within 26 meV of the edge, uncorrected for the cell's charge, and a point charge's Sommerfeld factor at HSE06's harmonic mean mass. That analysis is by our own code. There is no spin–orbit coupling, dispersion term, vibrational entropy or narrowing of the gap by vibrations.", "lab_check": {"result": "This kind missed most of the marks that were set before it was compared with measurements. Only its levels passed. The figures are HSE06's, mostly for Si, Ge and GaN, and no gate oxide or silicon nitride was checked.", "levels": "Passed in HSE06 and DD-r²SCAN, and missed in the other two. 55 of 57 were found, and missed by 0.13 eV on average (10% of the gap), and by up to 0.67. DD-r²SCAN's missed by 0.13, HISS's by 0.18 and r²SCAN's by 0.28. Differences within a host missed by 0.14 eV, which is 90% of their mean size, though those over 0.2 eV had the right sign in 93% of pairs. The only three in oxides (Ga₂O₃ and ZnO) were all about 0.4 eV too shallow (34 to 71% of their depth). HSE06's gaps of GaN and AlN are 8% too narrow, and the other hybrids' 5 to 16% too wide. Oxides' gaps may be further off.", "relaxation_energies": "Missed. 20 were too large by 0.17 eV on average (53% of the measured mean), as an offset and not a factor, and the other hybrids' were larger still. In GaN about 0.07 eV of that comes from how the measured ones are defined. Changes within a host were good to 28%, and those over 0.1 eV had the right sign in 96% of pairs. Ten phonon energies were 37% too low, largely as they leave out the ions beyond the cell.", "light": "Missed. All 16 energies were too low, by 0.45 eV on average (17%; DD-r²SCAN's missed by 12% and HISS's by 11%) and by up to 1.3 in ZnO, though changes over 0.2 eV within a host all had the right sign. Ten widths in GaN were within 11% on average, but their order was unreliable.", "cross_sections": "Missed badly. 30 of 44 got a value. The 16 that release under three times their relaxation energy were off by a median factor of 10, and by up to 10⁵. The other 14 were off by a median factor of about 6,000, and by up to 10¹⁰ or more, nearly all too low, as were all 7 at attractive centres.", "barriers": "Missed. The cross-sections' own had a value for only 11, which missed by 0.02 eV on average, or as much as their size. Of the 16 classical barriers on the curves, 8 were under 0.1 eV, and the rest were 0.12 to 2.3 eV. So a high barrier or a small cross-section here doesn't show that the real capture is slow."}, "known_error": "A random sample, of 69 levels of 25 defects, was repeated in HSE06 in a cell about twice as large, at one k-point. In gaps over 2 eV the levels moved by 0.3% of the gap on average, the relaxation energies by 1.5% of their mean and the barriers by 5% of theirs. In narrower gaps those were 1.3%, 7% and 27%, the last mostly in a few cases. Cross-sections typically moved under twofold, but at worst by over 10⁵ (in Ge). By the later, fuller set of those repeats, about one in nine distances between the minima, and one in seven Huang–Rhys factors, moved by 10% or more. Searching 26 crossings in all coordinates changed their barriers by about 20% of their mean, and lowered 5 by over 0.1 eV. In a small cell, VASP's HSE06 repeated 172 sums of the two relaxation energies to 0.3% of their mean in the wider gaps, and to 0.5% in the narrower. In one more it ended in another electronic state, and was 55% higher. A barrier that rests on an extended curve is rough. Searching 61 defects again, with three times the random moves, found a lower state at 7 of their 183 stable charges (4%).", "definitions": "Q is the mass-weighted distance along the straight line from the higher charge's minimum (x = 0) to the lower's (x = 1). A charge's relaxation energy is its energy at the other's structure above its own minimum. Its phonon energy is from the cell's curvature along Q about that minimum, and its Huang–Rhys factor counts the phonons in its relaxation. A barrier on the curves is the least classical energy at which the two states meet, with the carrier at its band's edge. Tunnelling or a crossing off the line can make a real activation energy far lower, and a repulsive centre's field adds to it. Marcus's is (released − λ)²/4λ, for the mean relaxation energy λ, where the two are within twofold. A capture is inverted if it releases more than the final charge's relaxation energy. Light's energies are vertical ones, between the level and that band's edge. They're given where they lie in the gap and both charges keep the carrier on the defect, and don't show that it glows. A width is at half height, for a Gaussian. It takes one vibration along the line for all those in the cell, and so is narrower than they would give wherever soft and stiff ones both take part. A cross-section is for direct capture by many phonons alone, into one final structure, and is the coefficient over √(3kT/m), with the density-of-states mass. It leaves out capture through excited or hydrogen-like states, other vibrations, Auger capture and light, so a real one can be far larger. The carrier is taken to be in its band, though many oxides trap holes by themselves. A host's atom between the sites, with an empty site beside it, has sometimes just swung aside by about 1 Å, with its bonds whole. A small v is a vacancy.", "band_gap_eV": {"HSE06": 5.71, "DD-r²SCAN": 6.71, "HISS": 6.65, "r²SCAN": 4.44}, "level_above_valence_band_eV": {"HSE06": 1.16, "DD-r²SCAN": 1.67, "HISS": 1.64, "r²SCAN": 0.44}, "distance_between_the_minima_u½Å": {"HSE06": 1.86, "DD-r²SCAN": 1.86, "HISS": 1.89, "r²SCAN": 1.78}, "longest_move_of_an_atom_Å": {"HSE06": 0.15, "DD-r²SCAN": 0.16, "HISS": 0.15, "r²SCAN": 0.16}, "part_of_each_relaxation_energy_from_ions_beyond_the_cell_eV": 0.29, "states": [{"charge": 3, "net_spin_μB": 2, "structure_in_HSE06": "One N lies 0.90 Å from a 4-fold site of O, with 1 O at 1.25 Å and 3 Sc at 2.27 to 2.54 Å. Of the host's other atoms, these have drawn apart: Sc–O from 2.16 to 3.06 Å.", "relaxation_is_a_rough_one_from_an_extended_curve_in": "r²SCAN", "relaxation_energy_eV": {"HSE06": 1.31, "DD-r²SCAN": 1.39, "HISS": 1.48, "r²SCAN": 1.06}, "phonon_energy_meV": {"HSE06": 52, "DD-r²SCAN": 53, "HISS": 54, "r²SCAN": 49}, "Huang_Rhys_factor": {"HSE06": 23.0, "DD-r²SCAN": 24.0, "HISS": 26.0, "r²SCAN": 19.0}}, {"charge": 2, "net_spin_μB": 1, "structure_in_HSE06": "One N lies 0.75 Å from a 4-fold site of O, with 1 O at 1.36 Å and 3 Sc at 2.10 to 2.42 Å. Of the host's other atoms, these have drawn apart: Sc–O from 2.16 to 3.05 Å.", "relaxation_energy_eV": {"HSE06": 1.36, "DD-r²SCAN": 1.42, "HISS": 1.49, "r²SCAN": 1.21}, "phonon_energy_meV": {"HSE06": 51, "DD-r²SCAN": 53, "HISS": 53, "r²SCAN": 50}, "Huang_Rhys_factor": {"HSE06": 24.0, "DD-r²SCAN": 25.0, "HISS": 26.0, "r²SCAN": 22.0}}], "electron_capture": {"reaction": "N_O(+3) + e⁻ → N_O(+2)", "centre": "attractive", "energy_released_eV": {"HSE06": 4.55, "DD-r²SCAN": 5.04, "HISS": 5.01, "r²SCAN": 4.0}, "barrier_on_the_curves_eV": {"DD-r²SCAN": "over 2.5"}, "Marcus's_barrier_eV": {"HSE06": 1.93, "DD-r²SCAN": 2.35, "HISS": 2.08, "r²SCAN": 1.8}, "emitted_light_eV": {"HSE06": 3.19, "DD-r²SCAN": 3.62, "HISS": 3.52, "r²SCAN": 2.78}, "its_width_at_0_K_eV": {"HSE06": 0.66, "DD-r²SCAN": 0.68, "HISS": 0.69, "r²SCAN": 0.63}, "absorbed_light_that_frees_the_carrier_eV": {"DD-r²SCAN": 6.44, "HISS": 6.5}, "doubts_on_the_cross_section": "In HSE06 the capture releases over three times its relaxation energy, where one vibration gives far too little, and other routes usually take over. An attractive centre often captures much faster through its hydrogen-like states.", "direct_multiphonon_cross_section_at_300_K_cm²": {"HSE06": "under 1e-24", "DD-r²SCAN": "under 1e-24", "HISS": "under 1e-24", "r²SCAN": "under 1e-24"}, "in_HSE06": {"coupling_eV_per_u½Å": 0.026, "coupling_taken_at": "N_O(+2)", "Sommerfeld_factor_at_300_K": 32.0}}, "hole_capture": {"reaction": "N_O(+2) + h⁺ → N_O(+3)", "centre": "repulsive", "energy_released_eV": {"HSE06": 1.16, "DD-r²SCAN": 1.67, "HISS": 1.64, "r²SCAN": 0.44}, "barrier_rests_on_an_extended_curve_in": "DD-r²SCAN", "barrier_on_the_curves_eV": {"HSE06": 0.01, "DD-r²SCAN": 0.01, "HISS": 0.0}, "Marcus's_barrier_eV": {"HSE06": 0.01, "DD-r²SCAN": 0.01, "HISS": 0.0, "r²SCAN": 0.11}, "emitted_light_eV": {"DD-r²SCAN": 0.27, "HISS": 0.16}, "absorbed_light_that_frees_the_carrier_eV": {"HSE06": 2.52, "DD-r²SCAN": 3.09, "HISS": 3.13, "r²SCAN": 1.65}, "doubts_on_the_cross_section": "A point charge overstates the repulsion of so heavy or weakly screened a carrier.", "direct_multiphonon_cross_section_at_300_K_cm²": {"HSE06": 4.8e-20, "DD-r²SCAN": 4.4e-20, "HISS": 5.4e-20, "r²SCAN": 1.5e-21}, "its_range_among_the_hybrids_in_decades": 0.1, "in_HSE06": {"coupling_eV_per_u½Å": 0.011, "coupling_taken_at": "N_O(+3)", "Sommerfeld_factor_at_300_K": 2.5e-05, "coefficient_at_300_K_cm³_per_s": 2.1e-13, "cross_section_cm²": {"150 K": 2.1e-21, "450 K": 1.9e-19}, "its_activation_energy_near_300_K_eV": 0.1}}, "agreement_between_methods": {"the_level_lies": {"in the gap's lower half": "HSE06, DD-r²SCAN, HISS and r²SCAN"}, "the_lower_barrier_on_the_curves_is": {"the hole's": "HSE06, DD-r²SCAN, HISS and r²SCAN"}, "the_electron's_capture_is": {"inverted": "HSE06, DD-r²SCAN, HISS and r²SCAN"}, "the_hole's_capture_is": {"not inverted": "HSE06 and r²SCAN", "inverted": "DD-r²SCAN and HISS"}, "range_of_λ_among_the_hybrids_as_percent_of_its_mean": 11}, "atoms_in_HSE06": {"orbital_that_takes_the_carrier": "By Löwdin's projections at x = 0.5 and one k-point, which can make like atoms differ, it has 52% on N1 (mostly p), 20% on O1 (mostly p) and 10% on Sc1 (mostly d), and 1% on the half of the atoms that is furthest from the defect.", "bonds_and_near_distances_that_change_most_Å_from_+3_to_+2": ["Sc4–N1 3.200 → 3.006", "Sc1–N1 2.270 → 2.103", "Sc3–N1 2.539 → 2.420", "O1–N1 1.248 → 1.360", "Sc2–N1 2.505 → 2.396", "O1–Sc1 2.207 → 2.101"], "columns": "atom | place at x = 0, in Å from the defect's middle | move to x = 1, in Å | moments at x = 0 and 1, in μB | Bader charges likewise", "nearest_atoms": ["N1 | 0.00 0.00 0.00 | -0.08 -0.09 -0.09 | 1.11 0.59 | -0.15 -0.61", "O1 | 0.83 0.92 -0.09 | -0.01 -0.01 0.01 | 0.54 0.24 | -0.72 -0.87", "Sc1 | 0.38 0.43 -2.20 | -0.01 -0.01 0.12 | 0.07 0.01 | 2.07 2.05", "Sc2 | 0.44 -2.17 1.17 | -0.02 0.08 -0.03 | 0.04 0.04 | 2.12 2.13", "Sc3 | -2.24 0.16 1.19 | 0.09 -0.03 -0.03 | 0.04 0.04 | 2.13 2.13", "O2 | -0.93 -1.07 2.34 | 0.01 -0.02 0.09 | 0.03 0.00 | -1.42 -1.43", "Sc4 | -1.82 -2.15 -1.51 | 0.03 0.04 -0.01 | 0.01 0.01 | 2.12 2.12"]}, "curves_in_HSE06": {"columns": "x | Q in u½Å | the cell's energy in eV above its own minimum, of N_O(+3) | of N_O(+2). Brackets mark a point that the curve leaves out, as one charge's electrons are changing their state there or before it, and a dash one that wasn't obtained.", "points": ["-1.51 | -2.80 | 2.599 | 6.499", "-1.11 | -2.07 | 1.402 | 4.677", "-0.73 | -1.36 | 0.604 | 3.184", "-0.36 | -0.67 | 0.144 | 1.980", "0.00 | 0.00 | 0.000 | 1.076", "0.25 | 0.46 | 0.068 | 0.608", "0.50 | 0.93 | 0.268 | 0.271", "0.75 | 1.39 | 0.593 | 0.068", "1.00 | 1.86 | 1.027 | 0.000", "1.36 | 2.52 | (1.717) | 0.141", "1.74 | 3.23 | – | 0.600", "2.13 | 3.96 | – | 1.397", "2.55 | 4.73 | – | 2.583"]}, "host_crystal": {"primitive_cell_Å": ["4.9169 4.9169 4.9169", "4.9169 -4.9169 -4.9169", "-4.9169 4.9169 -4.9169"], "supercell_matrix": [[1, 2, 1], [-2, -1, -1], [-1, 0, 1]], "nearest_image_Å": 13.9, "means_over_directions_in_r²SCAN": {"optical_permittivity": 4.26, "static_permittivity": 15.6, "mean_longitudinal_optical_phonon_meV": 87}, "masses_of_one_band_and_valley_in_HSE06": {"electron": {"density_of_states": 1.1, "harmonic_mean": 1.1}, "hole": {"density_of_states": 6.8, "harmonic_mean": 1.6}}}, "notes_on_the_results": {"notes_with_values_in_HSE06_unless_they_name_another_method": ["N_O(+3) is never the lowest charge (a negative U), by at least 0.15 eV: +4 and +2 are equal at 1.30 eV from the valence band's edge."]}, "run_times": ["HSE06 relaxation and search for lower electronic states in our DFT code, 3 runs (160 atoms): 27 to 34 s each on one H100.", "HSE06 in our DFT code: both charges' relaxations, the points of both curves, and the searches for lower electronic states (160 atoms): 244 s on one H100.", "HSE06 relaxation of the perfect supercell, and band edges in the primitive cell, in our DFT code (160 atoms): 14 s on one H100.", "HSE06 electron–phonon couplings with the band edges in our DFT code (160 atoms): 202 s on one H100.", "DD-r²SCAN in our DFT code: both charges' relaxations, the points of both curves, and the searches for lower electronic states (160 atoms): 411 s on one H100.", "DD-r²SCAN relaxation of the perfect supercell, and band edges in the primitive cell, in our DFT code (160 atoms): 17 s on one H100.", "HISS in our DFT code: both charges' relaxations, the points of both curves, and the searches for lower electronic states (160 atoms): 379 s on one H100.", "HISS relaxation of the perfect supercell, and band edges in the primitive cell, in our DFT code (160 atoms): 27 s on one H100.", "r²SCAN in our DFT code: both charges' relaxations, the points of both curves, and the searches for lower electronic states (160 atoms): 1,415 s on 32 vCPUs (AMD EPYC 9755).", "r²SCAN relaxation of the perfect supercell, and band edges in the primitive cell, in our DFT code (160 atoms): 42 s on 32 vCPUs (AMD EPYC)."]}